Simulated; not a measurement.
{"material": "A free film of polar orthorhombic (Pca2₁) Hf0.5Zr0.5O2 with (110) faces, 8 layers of cations thick, at its crystal's own lattice, with 1 × (NH3 taken up) on each face of the cell", "series": ["A free film of polar orthorhombic (Pca2₁) Hf0.5Zr0.5O2 with (110) faces, 8 layers of cations thick, at its crystal's own lattice, with both faces ended alike. What changes is the ending.", "A free film of a compound in the phase polar orthorhombic (Pca2₁) with (110) faces, 8 layers of cations thick, at its crystal's own lattice, with 1 × (NH3 taken up) on each face of the cell. What changes is the compound.", "A free film of Hf0.5Zr0.5O2 with faces that come from the fluorite cube's {110}, 8 layers of cations thick, at its crystal's own lattice, with 1 × (NH3 taken up) on each face of the cell. What changes is the phase and its face.", "A free film of polar orthorhombic (Pca2₁) Hf0.5Zr0.5O2 with (110) faces, 8 layers of cations thick, at its crystal's own lattice, with n × (NH3 taken up) on each face of the cell. What changes is the number n."], "method": "Plane-wave PAW DFT in VASP 6.6.1, with static nuclei and a 600 eV cutoff, on a neutral periodic film of Zr8Hf8O32H6N2 with 14 Å of vacuum and a dipole correction. It was cut from the crystal's r²SCAN+rVV10 structure (indexed on a cell of 5.249, 5.038 and 5.061 Å at 90.0°, 90.0° and 90.0°), with a face of 5.061 × 7.274 Å at 90.0°. Hf and Zr fill alternate planes, which cross the film. Energies are on a 2×1 k-mesh that is shifted off Γ. Levels are on a 2×2 one with Γ, which can miss a band's edge, and so are HSE06's energies, as differences from r²SCAN+rVV10's. One-shot HSE06 is HSE06's energy and levels on r²SCAN+rVV10's orbitals, without self-consistency. There is no vibrational energy, substrate or electrode. The learned potential PET-MAD, with an electrostatic term of ours, relaxed 483 arrangements of a face on 1 cut of the crystal, with the inside held, and then 46 whole films. It also relaxed 8 starts made from the forms that like films take at another thickness or strain, in a smaller cell or in a like compound, or from its own with Hf and Zr exchanged. With steps from PET-MAD, r²SCAN+rVV10 relaxed 3 structures, and this is the lowest that keeps the phase. The others ended +0.12 and +0.24 eV from it. No larger cell was searched, and no other phase unless this film or a like one fell into it. Every atom was free, with no symmetry. The other functionals' values are single points on that structure and on its crystal's. By our own marks, a film keeps its phase if at most a twentieth of its middle layers' bonds break, as few are new, and as vectors they lie within 0.35 Å of the crystal's on average. A bond that moves by over 1.2 Å counts as broken.", "known_errors": ["r²SCAN+rVV10's adsorption energies of water, with no vibrations, against 10 heats measured on oxides' powders: 39% off on average (our mark is 25%), and 10 are too large in size; the changes between them are 59% off (mark 50%), and 26 of 33 go the right way. This missed our marks.", "r²SCAN+rVV10's adsorption energies of water and ammonia, with no vibrations, against 6 from thermal desorption off single faces of TiO2 and MgO: 24% off on average (our mark is 25%), and 5 are too large in size; the changes between them are 40% off (mark 50%), and 6 of 6 go the right way. This met our marks.", "r²SCAN+rVV10's surface energies with water, against 7 measured on powders: 62% off on average (our mark is 25%), and 0 are too large in size; the changes between them are 92% off (mark 50%), and 13 of 17 go the right way. This missed our marks.", "The crystals' ionisation energies in HSE06, one-shot or self-consistent, against 9 from photoemission on oxides and GaN: 7% off on average (our mark is 10%), and 3 are too large in size; the changes between them are 71% off (mark 50%), and 24 of 27 go the right way. This missed our marks.", "A search with twice the effort, from another seed, found a lower form, by over 0.02 J/m², in 3 of 34 films with an ending or moved ions that keep their phase. The largest gain was 0.09 J/m², or 8% of their mean surface energy.", "The records give the forms so found, but a film with no such start may have missed as much.", "With hydrogen on the faces, the levels depend on which of several nearly tied arrangements is lowest. In 33 of our first 94 watered films with several forms, those within 0.1 eV of each other differed by over 0.5 eV in the vacuum's step, and by up to 1.9 eV, or 30% of an ionisation energy.", "In PBEsol, Quantum ESPRESSO's energies for each area differ from VASP's by 1.1% on average, in 82 of our bare films.", "On average over the 306 of our bare Hf0.5Zr0.5O2 films that had both, one-shot HSE06 differs from self-consistent HSE06 by 0.2% in the energy for each area, +0.05 eV (+0.6%) in the ionisation energy and +0.13 eV (+2.4%) in the gap."], "thickness_at_the_crystal's_density_nm": 1.45, "r²SCAN+rVV10_phase": "Of the 78 bonds that its middle has as cut, it has broken 0, and it has made 0 new. As vectors they lie 0.07 Å from the crystal's. The coordination there is 6.8. So it keeps its phase.", "energies": {"about": "The film's energy over that of its crystal and the gases, for the area of its two faces, so it's their mean. The cell takes up 2 NH3, as free molecules at 0 K.", "surface_energy_J_per_m2": {"r²SCAN+rVV10": 1.252, "r²SCAN": 1.075, "PBEsol": 0.98, "LDA": 1.046, "one-shot HSE06": 0.97, "spread_as_percent_of_the_main_value": 23}, "the_compound's_usual_phase": "monoclinic (P2₁/c)", "the_film's_energy_over_that_phase's_crystal_and_the_gases_meV_per_cation": {"r²SCAN+rVV10": 399.0, "r²SCAN": 364.0, "PBEsol": 337.3, "LDA": 344.3, "one-shot HSE06": 345.4}, "its_own_crystal's_part_of_that_meV_per_cation": {"r²SCAN+rVV10": 39.3, "r²SCAN": 55.3, "PBEsol": 55.8, "LDA": 43.9, "one-shot HSE06": 66.7}, "coverage": "2.72 × (NH3 taken up) per nm²", "energy_of_the_change_from_the_bare_film_eV": {"for": "each (NH3 taken up)", "r²SCAN+rVV10": -1.632, "r²SCAN": -1.488, "PBEsol": -1.404, "LDA": -1.696, "one-shot HSE06": -1.429, "methods_agree_on_the_sign": "yes"}}, "r²SCAN+rVV10_stress": {"about": "The film's stress beyond its crystal's, as the mean of its two faces. It's positive where a face would shrink, and x is along the cell's first axis.", "surface_stress_N_per_m": {"xx": -2.1, "yy": 0.49, "xy": -0.01}}, "r²SCAN+rVV10_polarisation": {"cations'_mean_shift_against_the_anions_along_x_y_and_the_normal_A": {"in_the_crystal": [-0.289, 0.0, 0.0], "in_the_film's_middle": [-0.278, 0.0, 0.0]}, "about_that_shift": "The film's is the crystal's, plus the mean change in each middle cation's offset from the centre of the 8 anions that are its nearest in the unstrained crystal.", "that_shift_in_the_middle_along_the_crystal's_as_percent_of_it": 96}, "levels_eV": {"the_top's_vacuum_over_the_bottom's": {"r²SCAN+rVV10": 0.0, "r²SCAN": 0.0, "PBEsol": 0.01, "LDA": 0.01}, "about_the_edges": "Against the vacuum beside each face. The film's own edges are its last filled and first empty levels, wherever in the film they lie. The crystal's edges are those of the bulk, placed by the mean potential at the middle layers' cations, so they leave out surface states and confinement.", "the_film's_own_edges": {"r²SCAN+rVV10": {"top": {"ionisation_energy": 5.99, "electron_affinity": 1.61}, "bottom": {"ionisation_energy": 5.99, "electron_affinity": 1.61}, "gap": 4.38}, "one-shot HSE06": {"top": {"ionisation_energy": 6.66, "electron_affinity": 1.13}, "bottom": {"ionisation_energy": 6.66, "electron_affinity": 1.13}, "gap": 5.53}}, "the_crystal's_edges": {"r²SCAN+rVV10": {"top": {"ionisation_energy": 6.2, "electron_affinity": 1.62}, "bottom": {"ionisation_energy": 6.2, "electron_affinity": 1.62}, "gap": 4.58}, "one-shot HSE06": {"top": {"ionisation_energy": 6.95, "electron_affinity": 1.12}, "bottom": {"ionisation_energy": 6.95, "electron_affinity": 1.12}, "gap": 5.83}}, "change_in_the_crystal's_ionisation_energy_from_the_bare_film_as_the_faces'_mean": {"r²SCAN+rVV10": 0.04, "one-shot HSE06": 0.04, "methods_agree_on_the_sign": "too close to tell"}}, "r²SCAN+rVV10_structure": {"about": "Coordinations are Hoppe's effective ones, with their weighted bond lengths. An anion's charge is Bader's, with its hydrogens'. A face's anions are those down to 1.2 Å under its outer layer of cations.", "space_group_within_0.05_A": "P2_1", "its_cut_leaves_two_like_faces": true, "the_crystal": {"coordination": 6.8, "bond_A": 2.139, "bader_charge_e": 2.67, "anions": ["4 O on 3 cations at 2.11 Å, -1.33 e", "4 O on 4 cations at 2.18 Å, -1.34 e"]}, "layers_of_cations_from_the_top": {"coordination": [5.9, 6.3, 6.8, 6.8, 6.8, 6.8, 6.3, 5.9], "bond_A": [2.092, 2.133, 2.135, 2.138, 2.138, 2.134, 2.134, 2.092], "bader_charge_e": [2.62, 2.66, 2.67, 2.67, 2.67, 2.67, 2.66, 2.62]}, "spacings_between_them_A": [1.462, 2.123, 1.547, 2.079, 1.546, 2.124, 1.461], "their_changes_from_the_crystal's_percent": [-7.2, 3.1, -1.9, 1.0, -1.9, 3.2, -7.3], "each_face's_anions_and_any_foreign_ones_inside": {"top": ["1 NH2 on 2 cations at 2.33 Å, -0.62 e", "4 O on 3 cations at 2.10 Å, -1.31 e", "1 OH on 1 cation at 1.96 Å, -0.67 e"], "bottom": ["1 NH2 on 2 cations at 2.33 Å, -0.62 e", "4 O on 3 cations at 2.10 Å, -1.31 e", "1 OH on 1 cation at 1.96 Å, -0.67 e"]}, "cell_A": [[5.061, 0.0, 0.0], [0.0, 7.274, 0.0], [0.0, 0.0, 32.2]], "fractional_positions": {"H": "0.7266 0.8427 0.7824; 0.0896 0.0379 0.7313; 0.2083 0.2465 0.7273; 0.7088 0.0001 0.2730; 0.5909 0.2088 0.2689; 0.2244 0.4062 0.2176", "O": "0.7884 0.8101 0.7554; 0.5028 0.5056 0.7028; 0.9887 0.5085 0.6944; 0.6021 0.0176 0.6821; 0.1036 0.8103 0.6660; 0.5872 0.6977 0.6357; 0.9972 0.2722 0.6357; 0.4940 0.3051 0.6351; 0.0982 0.6062 0.5915; 0.4993 0.0048 0.5910; 0.9998 0.9827 0.5868; 0.6111 0.4904 0.5630; 0.1127 0.2797 0.5497; 0.4968 0.7837 0.5260; 0.6067 0.1593 0.5224; 0.9969 0.7637 0.5222; 0.4971 0.4833 0.4780; 0.1069 0.0876 0.4778; 0.9970 0.4633 0.4741; 0.6132 0.9674 0.4504; 0.1112 0.7565 0.4371; 0.5000 0.2642 0.4134; 0.9995 0.2422 0.4092; 0.5983 0.6407 0.4087; 0.9944 0.9418 0.3651; 0.4977 0.9746 0.3645; 0.0874 0.5491 0.3645; 0.6042 0.4366 0.3340; 0.1025 0.2293 0.3181; 0.4890 0.7384 0.3057; 0.0031 0.7416 0.2974; 0.2863 0.4371 0.2447", "N": "0.0944 0.1508 0.7127; 0.5954 0.0961 0.2876", "Zr": "0.7470 0.7416 0.6968; 0.2595 0.0436 0.6446; 0.7483 0.2390 0.5817; 0.2459 0.5292 0.5304; 0.7460 0.7178 0.4697; 0.2485 0.0080 0.4185; 0.7599 0.2032 0.3556; 0.2471 0.5053 0.3034", "Hf": "0.7465 0.2883 0.6867; 0.2526 0.5352 0.6481; 0.7469 0.7571 0.5791; 0.2471 0.0108 0.5343; 0.7472 0.2361 0.4658; 0.2472 0.4898 0.4211; 0.7528 0.7117 0.3520; 0.2469 0.9588 0.3135"}}, "run_times": ["a crystal's r²SCAN+rVV10 relaxation in VASP, with steps from PET-MAD, 2 runs (12 atoms): 219 to 255 s each on 16 vCPUs (AMD EPYC).", "a search of the faces with the learned potential PET-MAD, 5 runs (48 to 56 atoms): 135 to 320 s each on 16 vCPUs (AMD EPYC, Intel Xeon).", "a film's r²SCAN+rVV10 relaxation in VASP, with steps from PET-MAD, 4 runs (48 to 56 atoms): 415 to 1,474 s each on 16 vCPUs (AMD EPYC).", "relaxations with the learned potential PET-MAD, 5 runs (48 to 56 atoms): 45 to 72 s each on 8 vCPUs (AMD EPYC, Intel Xeon).", "a film's single points in VASP, in r²SCAN+rVV10, r²SCAN, PBEsol and the LDA, with Bader's charges by critic2, 2 runs (48 to 56 atoms): 600 to 861 s each on 16 vCPUs (AMD EPYC, Intel Xeon).", "a film's one-shot HSE06 single point in VASP, after one in r²SCAN+rVV10, 2 runs (48 to 56 atoms): 728 to 967 s each on 16 vCPUs (AMD EPYC).", "a crystal's single points in VASP, in r²SCAN+rVV10, r²SCAN, PBEsol and the LDA, with Bader's charges by critic2 (12 atoms): 133 s on 8 vCPUs (AMD EPYC).", "a crystal's one-shot HSE06 single point in VASP, after one in r²SCAN+rVV10, 3 runs (12 atoms): 177 to 210 s each on 8 vCPUs (AMD EPYC).", "a crystal's single points in VASP, in r²SCAN+rVV10, r²SCAN, PBEsol and the LDA, with Bader's charges by critic2, 2 runs (12 atoms): 215 to 322 s each on 16 vCPUs (AMD EPYC).", "a film's HSE06 single point in VASP, after one in r²SCAN+rVV10 (48 atoms): 4,729 s on 32 vCPUs (AMD EPYC).", "a crystal's HSE06 single point in VASP, after one in r²SCAN+rVV10 (12 atoms): 884 s on 32 vCPUs (AMD EPYC).", "a molecule's r²SCAN+rVV10 relaxation in VASP, and its single points in the other functionals (4 atoms): 344 s on 16 vCPUs (Intel Xeon)."]}